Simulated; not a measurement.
{"formula": "TiNi3", "space_group": "P6_3/mmc", "property": "the elastic constants, and the bulk, shear and Young's moduli", "method": {"name": "small strains, starting from the crystal as relaxed in revTPSS", "program": "VASP 6.6.1", "run_in": "revTPSS", "as_run": ["VASP strained the relaxed crystal, in revTPSS."], "in_general": "The cell is strained slightly along each independent direction, its atoms are relaxed, and the elastic constants are read from the stresses, in the ground state's own method and magnetic order. The moduli are Hill's means for a dense polycrystal at 0 K. They say how a perfect crystal gives at first, and nothing of when it yields or breaks. Our DFT code, VASP or ABINIT gives the forces and stresses, and our own scripts fit the constants to them. Outside our DFT code they also relax the atoms, and they correct VASP's stress for its cutoff."}, "notes": ["VASP strained the relaxed crystal, in revTPSS."], "structure": {"cell": {"a": 5.035, "c": 8.206}, "sites": [["Ti", "2a", 0, 0, 0], ["Ti", "2c", "1/3", "2/3", 0.25], ["Ni", "6g", 0.5, 0, 0], ["Ni", "6h", 0.8278, 0.6556, 0.25]], "relaxed_in": "revTPSS", "starting_structure": "a measured one from the Crystallography Open Database"}, "values": {"bulk_modulus_in_GPa": 223, "shear_modulus_in_GPa": 115, "Young's_modulus_in_GPa": 295}, "notes_on_the_results": {"notes": ["Elastic constants in GPa (atoms relaxed under strains of about 2%, x along a and y in the plane of a and b): C₁₁ = 388, C₁₂ = 152, C₁₃ = 126, C₃₃ = 424, C₄₄ = 99.0.", "A polycrystal, by Hill's mean: bulk modulus 223 GPa, shear modulus 115 GPa, Young's modulus 295 GPa, Poisson's ratio 0.28."]}, "run_times": {"this_calculation": ["The learned potential PET-OMat, finite-difference Hessian to precondition DFT's relaxation, 4 runs (16 atoms): 10 to 11 s each on 4 vCPUs (AMD EPYC), summing to 43 s.", "VASP, revTPSS relaxation in a fixed cell for the elastic constants, 2 runs (16 atoms, 1,008 k-points): 30 min (2 steps) and 62 min (5 steps) on 16 vCPUs.", "VASP, revTPSS relaxation in a fixed cell for the elastic constants, 2 runs (16 atoms, 1,008 k-points, 3 steps): 95 min to 2.8 h each on 32 vCPUs (AMD EPYC).", "Together these used 166 vCPU-hours."]}}